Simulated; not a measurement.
{"formula": "Dy2Rh3Si5", "space_group": "Ibam", "property": "relaxed structure and formation energy", "method": {"name": "r²SCAN", "program": "our DFT code", "known_error": "On compounds of trivalent lanthanides with 4f in the core in our tests, it missed measured volumes by 1.5% and five formation enthalpies by 0.1 eV per atom on average. Its competing phases and elements may have used one too. Put on one zero, their energies agreed within 0.13 meV per atom in nine of ten, but about one magnetic run in fifty ended in another state."}, "notes": ["A learned potential took the relaxation's first steps, and DFT finished it. No distortion of lower symmetry was looked for, except any that an order of spins or orbitals brings, so the crystal may be unstable against one.", "The hull is built from a list of measured and predicted phases of these elements, in the same method. Most of those were relaxed by a learned potential and then loosely by DFT, which in a few left the potential's cell as it was.", "The states at the Fermi level are averaged over about 0.1 eV.", "A label such as Rh1 counts that element's sites, in the structure's order.", "The formation energy is relative to hcp Dy (taken without spin, though weak 5d moments would lower it by about 20 meV per atom), fcc Rh and diamond Si.", "Dy is calculated as trivalent, with its 4f electrons held in the core, so their moment and levels are left out. Its PAW file is pslibrary's, regenerated with an added f projector that was set by agreement with VASP.", "Holding 4f in the core leaves false steps in formation energy from one lanthanide to the next. The energy above the hull mostly cancels these steps. A frozen 4f shell overstates the lanthanides' contraction. In our r²SCAN tests against measured cells, insulators' volumes were typically 2% too large with Pr or Nd and 1 to 2% too small with Dy to Tm, against 0.5% too large with Y, La or Lu."], "caution": "Some of these results are doubtful; see the notes after them.", "structure": {"cell": {"a": 9.838, "b": 11.57, "c": 5.703}, "sites": [["Dy", "8j", 0.2309, 0.3683, 0], ["Rh", "4a", 0, 0, 0.25], ["Rh", "8j", 0.1096, 0.64, 0], ["Si", "4b", 0.5, 0, 0.25], ["Si", "8g", 0, 0.2219, 0.25], ["Si", "8j", 0.1571, 0.1054, 0]], "relaxed_in": "r²SCAN", "before_relaxation": {"source": "a calculated one from the Materials Project", "space_group": "Ibam", "cell": {"a": 9.892, "b": 11.619, "c": 5.761}, "sites": [["Dy", "8j", 0.2316, 0.3679, 0], ["Rh", "4a", 0, 0, 0.25], ["Rh", "8j", 0.1091, 0.64, 0], ["Si", "4b", 0.5, 0, 0.25], ["Si", "8g", 0, 0.2214, 0.25], ["Si", "8j", 0.1577, 0.1059, 0]]}}, "values": {"formation_energy_eV_per_atom": -1.035, "energy_above_hull_meV_per_atom": 0, "band_gap_eV": 0.0, "states_at_fermi_level_per_eV_per_atom": 0.38, "unenhanced_sommerfeld_coefficient_mJ_per_K2_per_mol_of_atoms": 0.89, "density_g_per_cm3": 7.92, "volume_Å3_per_atom": 16.23, "magnetic_order_without_4f_moments": "none", "dimensions_of_bonding": 3, "is_polar": false, "nearest_neighbours_Å": {"Rh–Si": 2.33, "Dy–Si": 2.96}, "neighbours": {"Dy": "10 Si at 2.96 to 3.18 Å and 7 Rh at 3.07 to 3.37 Å", "Rh1": "6 Si (4 at 2.43 and 2 at 2.57 Å), 2 Rh at 2.85 Å and 4 Dy at 3.37 Å", "Rh2": "5 Si (1 at 2.33, 2 at 2.40 and 2 at 2.41 Å) and 5 Dy at 3.07 to 3.36 Å", "Si1": "4 Rh at 2.41 Å, 2 Si at 2.85 Å and 4 Dy at 3.08 Å", "Si2": "3 Rh (2 at 2.40 and 1 at 2.57 Å), 4 Si (2 at 2.50 and 2 at 2.85 Å) and 4 Dy (2 at 3.17 and 2 at 3.18 Å)", "Si3": "3 Rh (1 at 2.33 and 2 at 2.43 Å), 2 Si at 2.50 Å and 4 Dy (1 at 2.96, 2 at 3.07 and 1 at 3.13 Å)"}, "shortest_distances_of_other_pairs_Å": {"Dy–Dy": 3.97}, "lowest_mixture_of_other_formulas": [{"formula": "DyRhSi3", "space_group": "I4mm", "share_of_atoms": 0.5, "formation_energy_eV_per_atom": -0.81, "structure_is_by_analogy": true}, {"formula": "DyRh2Si2", "space_group": "I4/mmm", "share_of_atoms": 0.5, "formation_energy_eV_per_atom": -1.202, "structure_is_from": "the Materials Project"}], "energy_above_that_mixture_meV_per_atom": -29}, "notes_on_the_results": {"notes": ["Another structure of this formula, one from the Materials Project in space group C2/c, lies 1 meV per atom below the crystal, which counts as a tie, and has nearly the same volume.", "The relaxed crystal is itself among the listed phases, one from the Materials Project, and the Materials Project or the COD lists a sample in its space group.", "No lower state came from starting with parallel or opposed spins."]}, "run_times": {"relaxation_and_ground_state": ["The learned potential PET-OMat, first guess at the structure, which DFT may not use (20 atoms): 11 s on 4 vCPUs (AMD EPYC).", "Our DFT code, r²SCAN single point, 3 runs (20 atoms): from 15 s (96 k-points, light settings) to 20 s (32 k-points, spin-polarised) on 4 vCPUs (AMD EPYC), summing to 54 s.", "Our DFT code, r²SCAN single point, 9 runs: from 12 s (20 atoms, 96 k-points, spin-polarised, light settings) to 54 s (40 atoms, 48 k-points, spin-polarised, light settings) on 16 vCPUs (AMD EPYC), summing to 3.9 min.", "Our DFT code, r²SCAN relaxation (20 atoms, 144 k-points, 5 steps): 16 s on 16 vCPUs (AMD EPYC).", "Our DFT code, r²SCAN single point with band energies (20 atoms, 144 k-points, bands at 139 k-points): 20 s on 16 vCPUs (AMD EPYC).", "Together these used 76 vCPU-minutes."]}}